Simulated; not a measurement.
{"formula": "CdZn3Se4", "space_group": "P-43m", "property": "point defect", "of": {"defect": "Cd vacancy"}, "method": {"name": "HSE06 supercell at one k-point, with the atoms held where r²SCAN left them after a search in PBEsol, and corrected for its size", "program": "VASP 6.6.1, with our DFT code for the band gap and the permittivities, and pydefect 0.10.1 for the correction", "known_error": "This sort of defect wasn't checked systematically, but donors' levels deeper than 0.1 eV were 0.3 eV from measured ones on average, and anion vacancies' 0.5 eV; it binds localised holes less deeply than our study in r²SCAN, by up to 2 eV in the widest gaps."}, "notes": ["At a charge of 0 or above, the vacancy's holes can bond the anions around it in many ways. So further starting structures brought those anions together, or moved one towards the empty site. The most promising new structures, if any, were also relaxed in r²SCAN, and count where it finds them clearly lower. A still lower one isn't ruled out.", "Only the nearest neighbours are listed, so longer bonds may be left out.", "The remaining notes are on the crystal's structure and ground state.", "The gap in r²SCAN is typically 20 to 30% too narrow, by our tests."], "caution": "Some of these results are doubtful; see the notes after them.", "values": {"host_band_gap_eV": 2.1, "stable_charges": [2, 0, -2], "further_charges_may_be_stable": true, "transition_levels": [{"charges": "+2/0", "above_valence_band_eV": 0.4, "below_conduction_band_eV": 1.7}, {"charges": "0/-2", "above_valence_band_eV": 0.8, "below_conduction_band_eV": 1.3}]}, "structure": {"cell": {"a": 5.783}, "sites": [["Cd", "1a", 0, 0, 0], ["Zn", "3c", 0, 0.5, 0.5], ["Se", "4e", 0.2615, 0.2615, 0.2615]], "relaxed_in": "r²SCAN", "starting_structure": "a calculated one from the Materials Project"}, "ground_state": {"method": "r²SCAN", "program": "our DFT code", "energy_above_hull_meV_per_atom": 14, "magnetic_order": "none"}, "notes_on_the_results": {"notes": ["Charges from +4 to −2 were calculated, in a supercell of 48 atoms whose images lie 10.0 Å apart. There, at one mean-value k-point, away from Γ, VASP relaxed 29 defect structures with PBEsol, and then, with r²SCAN, the best at each charge that the defect held. A relaxation stops, often at its first step in the second functional, once it is predicted to gain under 4 meV more in the first or 8 meV in the second, and that gain is counted. One that runs out of steps may have up to 50 meV left. The size correction (after Kumagai and Oba) uses a static permittivity of 9.7.", "VASP then ran HSE06 on five of the defect's structures and on the perfect cell, with the atoms held. Those are the states that were stable in r²SCAN or might become so, and the hybrid hasn't tested any other charge. The valence-band top is the perfect cell's highest level, moved by r²SCAN's step from its k-point to the true top, and the gap of 2.1 eV is HSE06's by our DFT code.", "A hybrid can put a charge's structures and spins in another order than r²SCAN does, and tends to favour bonds between anions. So any other one that r²SCAN had relaxed was to be repeated too, if by r²SCAN's differences of energy it would come within 0.2 eV of being stable in HSE06, within 0.5 eV at a charge that HSE06 hadn't yet run, or within 0.8 eV where it has more such bonds than r²SCAN's choice. That added one run, at a charge of +2. For the charge of +2, a state with one fewer such bond lies 0.10 eV below the first one that HSE06 ran, and takes its place. r²SCAN had put it about as low as its own choice. Two further states at a charge of +3 and +1 were left out, since r²SCAN holds their carriers only loosely. One of them may be stable all the same.", "As the Fermi level rises through the gap, the defect's charge goes from +2 to 0, then −2. (+2/0) lies 0.40 eV above the valence-band top and 1.70 eV below the conduction-band bottom. It takes more than one electron at once, and there the charge +1 lies at most 0.40 eV higher (which is what a free hole adds to the charge of 0), so the size of any negative U isn't known. (0/−2) lies 0.80 eV above the valence-band top and 1.30 eV below the conduction-band bottom. It takes more than one electron at once, but there the charge −1 lies 0.03 eV higher, so near that a negative U isn't shown.", "Counting from the valence-band top, the study from r²SCAN's energies, in the same gap, has (+2/0) at 0.28 eV; (0/−1) unsettled at 0.31 eV; (−1/−2) at 1.01 eV. That study's energy at a charge of −1 isn't plain r²SCAN's, whose self-interaction tends to spread a carrier. The trapped hole's energy is taken from its orbital, as calculated in the same structure without that carrier.", "At a charge of −2, its 4 nearest Se (at first 2.62 Å away) move about 0.25 Å inwards. At a charge of 0, one Se atom nearby moves 1.0 Å towards the site, and then has 1 Se at 2.43 Å and 2 Zn at 2.51 Å, while one other Se atom moves 0.9 Å towards the site. At a charge of +2, one Se atom nearby moves 2.3 Å, into the empty site, and then has 2 Se at 2.39 Å.", "With self-interaction taken out, the study in r²SCAN traps a hole 1.01 eV from the valence-band top, at a charge of −1. Methods can differ by half an eV or more on such a carrier, even on one structure.", "The remaining notes are on the crystal's structure and ground state.", "Learned potentials relaxed some other structures of this formula and put them higher, and DFT didn't calculate them, so one may still be lower."]}, "run_times": {"this_property": ["Our DFT code, r²SCAN single point (8 atoms, 54 k-points): 6 s on 4 vCPUs (Intel Xeon).", "Our DFT code, HSE06 single point (8 atoms, 54 k-points): 16 s on 16 vCPUs (Intel Xeon).", "Our DFT code, r²SCAN single point with band energies (8 atoms, 5×5×5 k-mesh, bands at 4 k-points): 6 s on 4 vCPUs (Intel Xeon).", "Our DFT code, r²SCAN DFPT Γ-point phonons, permittivity and Born charges with their ground state (8 atoms, 5×5×5 k-mesh, 7×7×7 k-mesh for the density and further k-points of its own for the field's response): 54 s on 16 vCPUs (Intel Xeon).", "pydefect, finite-size charge corrections, 42 runs: 2 to 5 s each on 4 vCPUs (AMD EPYC), summing to 1.8 min.", "Its runs, timed or not, include those on the perfect crystal, and the semilocal search for the defect's structures."]}}